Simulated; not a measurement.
{"material": "amorphous Sc₀.₆Zr₀.₄O₁.₂₄N₀.₃₁ on GaN", "family": "amorphous insulators on GaN and silicon carbide", "design": {"channel": "GaN", "host": "Sc", "guest": "Zr", "share": 0.4, "nitrogen": 0.2}, "what": "one periodic stack of amorphous Sc₀.₆Zr₀.₄O₁.₂₄N₀.₃₁ and GaN(0001), with two interfaces", "formula": "Ga120Sc27Zr18H18N135O63", "method": "Quenched from the melt with the learned potential PET-MAD, and partly relaxed in r²SCAN with the channel's inner planes held. The barriers use this stack's line-up, HSE06 edges for the channel, and dielectric-dependent PBE0 edges for the vibrating glass. The channel is two mirrored halves, whose backs are capped with hydrogen and face each other across a gap.", "check_against_measurements": {"summary": "Barriers for holes were compared with 18 photoemission values from three groups, mostly of simple oxides on GaN. A change of insulator within one group's values was 0.63 eV off, against 1.03 eV for predicting no change, but among the metal oxides alone it was hardly better than predicting no change. Barriers for electrons failed the same check (1.6 eV off, no better than no change), and oxynitrides, the interface's own dipole and the other properties are unchecked.", "properties": {"barrier for holes": {"bar": "missed, with an error in a change of 0.63 eV, where 0.5 was allowed and predicting no change gives 1.03", "least_change_taken_as_resolved": "0.65 eV"}}, "failed": {"barrier for electrons": "an error in a change of 1.63 eV, against a bar of 0.50 and 1.60 for predicting no change"}}, "known_limit": "Against 12 measured cases on GaN and SiC, ten of this method's conduction edges were within about 0.8 eV, as often high as low. MgO's was about 3 eV too low, and that of an oxide of Al and Ti 1.5 eV too high. So a change in the barrier for electrons between insulators was no better than predicting none.", "caveats": ["By our own rule, a cell is partly crystallised if its cations' strongest Bragg peak is over half a perfect crystal's. Glassy ones have 0.15 to 0.4 of it, and some lie between.", "The hybrid's gaps of these glasses can miss those of real films by about 2 eV either way. Silica's is 9.9 eV against a measured 8.9 (Afanas'ev and Stesmans, 2000), and MgO's barriers on GaN are 2.3 eV for holes and 0.1 for electrons, against a measured 1.2 and 2.8 (Supardan and colleagues, 2019)."], "quench_ps": 13.8, "partly_crystallised": false, "strongest_bragg_peak_of_the_cations": 0.331, "barriers_ev": {"electrons": 0.934, "holes": 0.237}, "r2scan_gap_at_one_k_point_ev": 2.072, "largest_force_left_ev_angstrom": 0.067, "structure_from_learned_potential": {"lattice_angstrom": [[9.567, 5.524, 0.0], [-9.567, 5.524, 0.0], [0.0, 0.0, 47.262]], "sites_fractional": [["Ga", 0.0077, 0.5032, 0.5932], ["Ga", 0.1733, 0.8373, 0.5946], ["Ga", 0.0061, 0.0035, 0.5934], ["Ga", 0.1729, 0.3386, 0.5933], ["Ga", 0.3394, 0.672, 0.5932], ["Ga", 0.3395, 0.1692, 0.5941], ["Ga", 0.5058, 0.5042, 0.5921], ["Ga", 0.6741, 0.8379, 0.5949], ["Ga", 0.5068, 0.0041, 0.5941], ["Ga", 0.6713, 0.3361, 0.5926], ["Ga", 0.8399, 0.6736, 0.5918], ["Ga", 0.8404, 0.1702, 0.5936], ["N", 0.1732, 0.6724, 0.5801], ["N", 0.3401, 0.0039, 0.5806], ["N", 0.1733, 0.171, 0.5807], ["N", 0.3376, 0.5048, 0.5797], ["N", 0.5067, 0.8378, 0.5805], ["N", 0.504, 0.3353, 0.58], ["N", 0.672, 0.671, 0.5796], ["N", 0.8396, 0.0026, 0.5799], ["N", 0.6724, 0.1695, 0.5804], ["N", 0.8383, 0.5037, 0.5801], ["N", 0.0086, 0.8389, 0.58], ["N", 0.0056, 0.3357, 0.5797], ["Ga", 0.1676, 0.6677, 0.5388], ["Ga", 0.3343, 0.0004, 0.539], ["Ga", 0.1675, 0.1672, 0.5389], ["Ga", 0.3334, 0.5007, 0.5384], ["Ga", 0.5011, 0.8341, 0.539], ["Ga", 0.5002, 0.3332, 0.5385], ["Ga", 0.6674, 0.6677, 0.5385], ["Ga", 0.8339, 0.0, 0.5388], ["Ga", 0.6673, 0.1666, 0.5388], ["Ga", 0.834, 0.5004, 0.5386], ["Ga", 0.0017, 0.8345, 0.5386], ["Ga", 0.0005, 0.3333, 0.5386], ["N", 0.0, 0.5, 0.5252], ["N", 0.1667, 0.8333, 0.5252], ["N", 0.0, 0.0, 0.5252], ["N", 0.1667, 0.3333, 0.5252], ["N", 0.3333, 0.6667, 0.5252], ["N", 0.3333, 0.1667, 0.5252], ["N", 0.5, 0.5, 0.5252], ["N", 0.6667, 0.8333, 0.5252], ["N", 0.5, 0.0, 0.5252], ["N", 0.6667, 0.3333, 0.5252], ["N", 0.8333, 0.6667, 0.5252], ["N", 0.8333, 0.1667, 0.5252], ["Ga", 0.0, 0.5, 0.4838], ["Ga", 0.1667, 0.8333, 0.4838], ["Ga", 0.0, 0.0, 0.4838], ["Ga", 0.1667, 0.3333, 0.4838], ["Ga", 0.3333, 0.6667, 0.4838], ["Ga", 0.3333, 0.1667, 0.4838], ["Ga", 0.5, 0.5, 0.4838], ["Ga", 0.6667, 0.8333, 0.4838], ["Ga", 0.5, 0.0, 0.4838], ["Ga", 0.6667, 0.3333, 0.4838], ["Ga", 0.8333, 0.6667, 0.4838], ["Ga", 0.8333, 0.1667, 0.4838], ["N", 0.1667, 0.6667, 0.4702], ["N", 0.3333, 1.0, 0.4702], ["N", 0.1667, 0.1667, 0.4702], ["N", 0.3333, 0.5, 0.4702], ["N", 0.5, 0.8333, 0.4702], ["N", 0.5, 0.3333, 0.4702], ["N", 0.6667, 0.6667, 0.4702], ["N", 0.8333, 1.0, 0.4702], ["N", 0.6667, 0.1667, 0.4702], ["N", 0.8333, 0.5, 0.4702], ["N", 0.0, 0.8333, 0.4702], ["N", 1.0, 0.3333, 0.4702], ["Ga", 0.1667, 0.6667, 0.4288], ["Ga", 0.3333, 1.0, 0.4288], ["Ga", 0.1667, 0.1667, 0.4288], ["Ga", 0.3333, 0.5, 0.4288], ["Ga", 0.5, 0.8333, 0.4288], ["Ga", 0.5, 0.3333, 0.4288], ["Ga", 0.6667, 0.6667, 0.4288], ["Ga", 0.8333, 1.0, 0.4288], ["Ga", 0.6667, 0.1667, 0.4288], ["Ga", 0.8333, 0.5, 0.4288], ["Ga", 0.0, 0.8333, 0.4288], ["Ga", 1.0, 0.3333, 0.4288], ["N", 0.0, 0.5, 0.4153], ["N", 0.1667, 0.8333, 0.4153], ["N", 0.0, 0.0, 0.4153], ["N", 0.1667, 0.3333, 0.4153], ["N", 0.3333, 0.6667, 0.4153], ["N", 0.3333, 0.1667, 0.4153], ["N", 0.5, 0.5, 0.4153], ["N", 0.6667, 0.8333, 0.4153], ["N", 0.5, 0.0, 0.4153], ["N", 0.6667, 0.3333, 0.4153], ["N", 0.8333, 0.6667, 0.4153], ["N", 0.8333, 0.1667, 0.4153], ["Ga", 0.0, 0.5, 0.3739], ["Ga", 0.1667, 0.8333, 0.3739], ["Ga", 0.0, 0.0, 0.3739], ["Ga", 0.1667, 0.3333, 0.3739], ["Ga", 0.3333, 0.6667, 0.3739], ["Ga", 0.3333, 0.1667, 0.3739], ["Ga", 0.5, 0.5, 0.3739], ["Ga", 0.6667, 0.8333, 0.3739], ["Ga", 0.5, 0.0, 0.3739], ["Ga", 0.6667, 0.3333, 0.3739], ["Ga", 0.8333, 0.6667, 0.3739], ["Ga", 0.8333, 0.1667, 0.3739], ["N", 0.1667, 0.6667, 0.3603], ["N", 0.3333, 1.0, 0.3603], ["N", 0.1667, 0.1667, 0.3603], ["N", 0.3333, 0.5, 0.3603], ["N", 0.5, 0.8333, 0.3603], ["N", 0.5, 0.3333, 0.3603], ["N", 0.6667, 0.6667, 0.3603], ["N", 0.8333, 1.0, 0.3603], ["N", 0.6667, 0.1667, 0.3603], ["N", 0.8333, 0.5, 0.3603], ["N", 0.0, 0.8333, 0.3603], ["N", 1.0, 0.3333, 0.3603], ["H", 0.3333, 1.0, 0.3387], ["H", 0.1667, 0.1667, 0.3387], ["H", 0.3333, 0.5, 0.3387], ["H", 0.5, 0.8333, 0.3387], ["H", 0.6667, 0.6667, 0.3387], ["H", 0.6667, 0.1667, 0.3387], ["H", 0.8333, 0.5, 0.3387], ["H", 0.0, 0.8333, 0.3387], ["H", 1.0, 0.3333, 0.3387], ["Ga", 0.0017, 0.498, 0.9997], ["Ga", 0.1678, 0.8322, 0.0003], ["Ga", 0.0009, 0.0, 0.0012], ["Ga", 0.167, 0.329, 0.9999], ["Ga", 0.3344, 0.6662, 0.9994], ["Ga", 0.3328, 0.1655, 0.9978], ["Ga", 0.4998, 0.4993, 0.9991], ["Ga", 0.6691, 0.8364, 0.0002], ["Ga", 0.4998, 0.0013, 0.0], ["Ga", 0.6672, 0.3321, 0.9984], ["Ga", 0.8337, 0.6645, 0.007], ["Ga", 0.8376, 0.1662, 0.9993], ["N", 0.1677, 0.6652, 0.0134], ["N", 0.3335, 0.0002, 0.0133], ["N", 0.1689, 0.1658, 0.0139], ["N", 0.3335, 0.4994, 0.0127], ["N", 0.4998, 0.8327, 0.0132], ["N", 0.5009, 0.3343, 0.0131], ["N", 0.6669, 0.6673, 0.0131], ["N", 0.8334, 0.9988, 0.0142], ["N", 0.6692, 0.1662, 0.0125], ["N", 0.8356, 0.4982, 0.0135], ["N", 0.0012, 0.8319, 0.0138], ["N", 0.0011, 0.3319, 0.0135], ["Ga", 0.1671, 0.6663, 0.0547], ["Ga", 0.3339, 0.0011, 0.0546], ["Ga", 0.1682, 0.1674, 0.0549], ["Ga", 0.3331, 0.4998, 0.0545], ["Ga", 0.4995, 0.8333, 0.0547], ["Ga", 0.4997, 0.3331, 0.0542], ["Ga", 0.6648, 0.6667, 0.0555], ["Ga", 0.8332, 0.0002, 0.0551], ["Ga", 0.6673, 0.1666, 0.0543], ["Ga", 0.8335, 0.4975, 0.0555], ["Ga", 0.002, 0.8349, 0.0558], ["Ga", 0.0002, 0.3326, 0.0547], ["N", 0.0, 0.5, 0.0685], ["N", 0.1667, 0.8333, 0.0685], ["N", 0.0, 0.0, 0.0685], ["N", 0.1667, 0.3333, 0.0685], ["N", 0.3333, 0.6667, 0.0685], ["N", 0.3333, 0.1667, 0.0685], ["N", 0.5, 0.5, 0.0685], ["N", 0.6667, 0.8333, 0.0685], ["N", 0.5, 0.0, 0.0685], ["N", 0.6667, 0.3333, 0.0685], ["N", 0.8333, 0.6667, 0.0685], ["N", 0.8333, 0.1667, 0.0685], ["Ga", 0.0, 0.5, 0.1099], ["Ga", 0.1667, 0.8333, 0.1099], ["Ga", 0.0, 0.0, 0.1099], ["Ga", 0.1667, 0.3333, 0.1099], ["Ga", 0.3333, 0.6667, 0.1099], ["Ga", 0.3333, 0.1667, 0.1099], ["Ga", 0.5, 0.5, 0.1099], ["Ga", 0.6667, 0.8333, 0.1099], ["Ga", 0.5, 0.0, 0.1099], ["Ga", 0.6667, 0.3333, 0.1099], ["Ga", 0.8333, 0.6667, 0.1099], ["Ga", 0.8333, 0.1667, 0.1099], ["N", 0.1667, 0.6667, 0.1235], ["N", 0.3333, 1.0, 0.1235], ["N", 0.1667, 0.1667, 0.1235], ["N", 0.3333, 0.5, 0.1235], ["N", 0.5, 0.8333, 0.1235], ["N", 0.5, 0.3333, 0.1235], ["N", 0.6667, 0.6667, 0.1235], ["N", 0.8333, 1.0, 0.1235], ["N", 0.6667, 0.1667, 0.1235], ["N", 0.8333, 0.5, 0.1235], ["N", 0.0, 0.8333, 0.1235], ["N", 1.0, 0.3333, 0.1235], ["Ga", 0.1667, 0.6667, 0.1649], ["Ga", 0.3333, 1.0, 0.1649], ["Ga", 0.1667, 0.1667, 0.1649], ["Ga", 0.3333, 0.5, 0.1649], ["Ga", 0.5, 0.8333, 0.1649], ["Ga", 0.5, 0.3333, 0.1649], ["Ga", 0.6667, 0.6667, 0.1649], ["Ga", 0.8333, 1.0, 0.1649], ["Ga", 0.6667, 0.1667, 0.1649], ["Ga", 0.8333, 0.5, 0.1649], ["Ga", 0.0, 0.8333, 0.1649], ["Ga", 1.0, 0.3333, 0.1649], ["N", 0.0, 0.5, 0.1784], ["N", 0.1667, 0.8333, 0.1784], ["N", 0.0, 0.0, 0.1784], ["N", 0.1667, 0.3333, 0.1784], ["N", 0.3333, 0.6667, 0.1784], ["N", 0.3333, 0.1667, 0.1784], ["N", 0.5, 0.5, 0.1784], ["N", 0.6667, 0.8333, 0.1784], ["N", 0.5, 0.0, 0.1784], ["N", 0.6667, 0.3333, 0.1784], ["N", 0.8333, 0.6667, 0.1784], ["N", 0.8333, 0.1667, 0.1784], ["Ga", 0.0, 0.5, 0.2198], ["Ga", 0.1667, 0.8333, 0.2198], ["Ga", 0.0, 0.0, 0.2198], ["Ga", 0.1667, 0.3333, 0.2198], ["Ga", 0.3333, 0.6667, 0.2198], ["Ga", 0.3333, 0.1667, 0.2198], ["Ga", 0.5, 0.5, 0.2198], ["Ga", 0.6667, 0.8333, 0.2198], ["Ga", 0.5, 0.0, 0.2198], ["Ga", 0.6667, 0.3333, 0.2198], ["Ga", 0.8333, 0.6667, 0.2198], ["Ga", 0.8333, 0.1667, 0.2198], ["N", 0.1667, 0.6667, 0.2334], ["N", 0.3333, 1.0, 0.2334], ["N", 0.1667, 0.1667, 0.2334], ["N", 0.3333, 0.5, 0.2334], ["N", 0.5, 0.8333, 0.2334], ["N", 0.5, 0.3333, 0.2334], ["N", 0.6667, 0.6667, 0.2334], ["N", 0.8333, 1.0, 0.2334], ["N", 0.6667, 0.1667, 0.2334], ["N", 0.8333, 0.5, 0.2334], ["N", 0.0, 0.8333, 0.2334], ["N", 1.0, 0.3333, 0.2334], ["H", 0.3333, 1.0, 0.2549], ["H", 0.1667, 0.1667, 0.2549], ["H", 0.3333, 0.5, 0.2549], ["H", 0.5, 0.8333, 0.2549], ["H", 0.6667, 0.6667, 0.2549], ["H", 0.6667, 0.1667, 0.2549], ["H", 0.8333, 0.5, 0.2549], ["H", 0.0, 0.8333, 0.2549], ["H", 1.0, 0.3333, 0.2549], ["Zr", 0.8529, 0.5151, 0.6485], ["N", 0.3708, 0.5079, 0.6837], ["O", 0.4061, 0.5711, 0.8973], ["O", 0.1862, 0.1549, 0.7927], ["Zr", 0.3494, 0.8454, 0.6603], ["O", 0.5047, 0.8424, 0.9137], ["O", 0.181, 0.1814, 0.6819], ["O", 0.0112, 0.4899, 0.9609], ["O", 0.0771, 0.3538, 0.7878], ["O", 0.7536, 0.2796, 0.79], ["Zr", 0.1465, 0.4814, 0.938], ["Sc", 0.1809, 0.0054, 0.658], ["N", 0.0415, 0.7173, 0.7568], ["N", 0.8525, 0.0145, 0.8525], ["Sc", 0.1577, 0.9659, 0.8798], ["O", 0.8446, 0.1464, 0.9601], ["Sc", 0.2101, 0.3545, 0.7095], ["O", 0.8487, 0.1596, 0.6324], ["Sc", 0.5401, 0.1892, 0.6596], ["O", 0.4961, 0.9897, 0.9598], ["O", 0.5164, 0.0122, 0.6345], ["O", 0.6915, 0.7097, 0.9066], ["O", 0.9445, 0.5354, 0.8159], ["Sc", 0.1108, 0.4936, 0.8185], ["O", 0.7587, 0.0849, 0.739], ["Sc", 0.5075, 0.3403, 0.9437], ["O", 0.9042, 0.3863, 0.7431], ["O", 0.0164, 0.8624, 0.6855], ["N", 0.6742, 0.1639, 0.6863], ["O", 0.6672, 0.3465, 0.9607], ["Sc", 0.0042, 0.0287, 0.7139], ["O", 0.4988, 0.3224, 0.6843], ["Sc", 0.3563, 0.3465, 0.6548], ["O", 0.859, 0.686, 0.6315], ["Zr", 0.5857, 0.5437, 0.8801], ["Sc", 0.3753, 0.6765, 0.7098], ["O", 0.1539, 0.3235, 0.9601], ["O", 0.2709, 0.5061, 0.7411], ["N", 0.2396, 0.5821, 0.8541], ["Sc", 0.0202, 0.0799, 0.8241], ["O", 0.4926, 0.5044, 0.6309], ["N", 0.7452, 0.5594, 0.7353], ["O", 0.7087, 0.5226, 0.8469], ["Sc", 0.5257, 0.6779, 0.9358], ["O", 0.9709, 0.8768, 0.8069], ["O", 0.1822, 0.3451, 0.6334], ["Zr", 0.4183, 0.6472, 0.7699], ["O", 0.288, 0.9568, 0.7857], ["O", 0.3533, 0.0189, 0.6817], ["N", 0.6847, 0.8385, 0.6347], ["Sc", 0.8631, 0.3241, 0.7032], ["O", 0.5552, 0.6507, 0.7362], ["Sc", 0.1666, 0.5101, 0.6562], ["O", 0.334, 0.6638, 0.9585], ["O", 0.2058, 0.107, 0.8486], ["Zr", 0.3227, 0.8496, 0.9374], ["O", 0.9671, 0.8083, 0.8646], ["Zr", 0.9105, 0.2025, 0.8739], ["Zr", 0.8876, 0.2164, 0.7688], ["Sc", 0.862, 0.5087, 0.7683], ["O", 0.4183, 0.4267, 0.849], ["O", 0.0594, 0.2119, 0.7389], ["O", 0.8645, 0.0609, 0.7959], ["O", 0.0019, 0.0055, 0.9632], ["Zr", 0.241, 0.4183, 0.8716], ["O", 0.3744, 0.3375, 0.7319], ["Sc", 0.5775, 0.571, 0.8178], ["O", 0.6116, 0.7411, 0.7909], ["O", 0.8873, 0.5151, 0.6896], ["N", 0.0133, 0.5081, 0.6327], ["O", 0.0199, 0.0053, 0.6336], ["Sc", 0.6922, 0.0128, 0.6586], ["O", 0.3441, 0.1798, 0.9596], ["Sc", 0.3748, 0.1597, 0.7186], ["O", 0.3448, 0.6798, 0.6336], ["Zr", 0.0124, 0.1369, 0.9357], ["O", 0.3467, 0.1743, 0.6342], ["O", 0.3998, 0.4582, 0.7921], ["O", 0.2009, 0.8634, 0.6339], ["Zr", 0.3495, 0.7387, 0.8825], ["O", 0.2222, 0.6752, 0.6847], ["Sc", 0.6711, 0.0033, 0.9404], ["O", 0.752, 0.5968, 0.7938], ["Sc", 0.2441, 0.7766, 0.7679], ["O", 0.8185, 0.0549, 0.9084], ["O", 0.2113, 0.6567, 0.9121], ["Sc", 0.2254, 0.3209, 0.7681], ["N", 0.4183, 0.8065, 0.7454], ["O", 0.6778, 0.3444, 0.6325], ["O", 0.5064, 0.5166, 0.9596], ["Sc", 0.519, 0.6691, 0.6548], ["N", 0.9112, 0.8663, 0.7422], ["Zr", 0.8516, 0.8906, 0.8857], ["O", 0.8034, 0.2824, 0.8576], ["O", 0.6565, 0.8387, 0.9607], ["Sc", 0.0079, 0.1749, 0.6557], ["Sc", 0.8984, 0.692, 0.8287], ["O", 0.6382, 0.725, 0.8463], ["O", 0.5301, 0.381, 0.9019], ["Sc", 0.7382, 0.36, 0.8289], ["Zr", 0.0885, 0.9324, 0.77], ["O", 0.0439, 0.3449, 0.6845], ["Zr", 0.509, 0.096, 0.7872], ["N", 0.5119, 0.8484, 0.6841], ["N", 0.0411, 0.0194, 0.9032], ["N", 0.5032, 0.1206, 0.7439], ["Zr", 0.5646, 0.503, 0.7099], ["O", 0.6799, 0.6576, 0.6798], ["O", 0.301, 0.9015, 0.8936], ["N", 0.865, 0.0112, 0.6806], ["O", 0.1774, 0.8288, 0.9616], ["N", 0.0805, 0.3322, 0.9031], ["Sc", 0.9459, 0.7042, 0.717], ["Sc", 0.3433, 0.2501, 0.8234], ["Zr", 0.7386, 0.7131, 0.7596], ["O", 0.2629, 0.6468, 0.7941], ["O", 0.5655, 0.9782, 0.8086], ["O", 0.1858, 0.0419, 0.7344], ["Zr", 0.5757, 0.0116, 0.7206], ["Sc", 0.6975, 0.9151, 0.8197], ["O", 0.5165, 0.2434, 0.8154], ["Zr", 0.8397, 0.8361, 0.6592], ["O", 0.0799, 0.2886, 0.8436]]}, "structure_after_r2scan": {"lattice_angstrom": [[9.567, 5.524, 0.0], [-9.567, 5.524, 0.0], [0.0, 0.0, 47.262]], "sites_fractional": [["Ga", 0.0035, 0.5019, 0.5938], ["Ga", 0.1695, 0.8362, 0.5946], ["Ga", 0.0021, 0.0021, 0.5937], ["Ga", 0.1691, 0.3373, 0.5935], ["Ga", 0.3355, 0.6705, 0.5934], ["Ga", 0.3354, 0.1678, 0.5943], ["Ga", 0.5018, 0.5028, 0.5926], ["Ga", 0.67, 0.8364, 0.5952], ["Ga", 0.503, 0.0028, 0.5945], ["Ga", 0.6671, 0.3343, 0.5929], ["Ga", 0.8361, 0.6723, 0.592], ["Ga", 0.8363, 0.1686, 0.5939], ["N", 0.1695, 0.671, 0.5802], ["N", 0.3367, 0.0029, 0.5806], ["N", 0.1696, 0.1696, 0.5807], ["N", 0.3342, 0.5037, 0.5798], ["N", 0.5028, 0.8369, 0.5806], ["N", 0.5004, 0.3343, 0.5802], ["N", 0.6682, 0.6693, 0.5797], ["N", 0.8363, 0.0015, 0.58], ["N", 0.6688, 0.1684, 0.5805], ["N", 0.8343, 0.5023, 0.5802], ["N", 0.005, 0.8376, 0.5801], ["N", 0.0022, 0.3348, 0.5799], ["Ga", 0.1671, 0.6675, 0.539], ["Ga", 0.334, 0.0003, 0.5392], ["Ga", 0.1671, 0.1671, 0.5391], ["Ga", 0.3331, 0.5005, 0.5387], ["Ga", 0.5007, 0.834, 0.5392], ["Ga", 0.4998, 0.3332, 0.5388], ["Ga", 0.6668, 0.6675, 0.5387], ["Ga", 0.8335, 0.9999, 0.539], ["Ga", 0.6669, 0.1665, 0.539], ["Ga", 0.8336, 0.5002, 0.5388], ["Ga", 0.0013, 0.8343, 0.5387], ["Ga", 0.0002, 0.3333, 0.5388], ["N", 0.0, 0.5, 0.5252], ["N", 0.1667, 0.8333, 0.5252], ["N", 0.0, 0.0, 0.5252], ["N", 0.1667, 0.3333, 0.5252], ["N", 0.3333, 0.6667, 0.5252], ["N", 0.3333, 0.1667, 0.5252], ["N", 0.5, 0.5, 0.5252], ["N", 0.6667, 0.8333, 0.5252], ["N", 0.5, 0.0, 0.5252], ["N", 0.6667, 0.3333, 0.5252], ["N", 0.8333, 0.6667, 0.5252], ["N", 0.8333, 0.1667, 0.5252], ["Ga", 0.0, 0.5, 0.4838], ["Ga", 0.1667, 0.8333, 0.4838], ["Ga", 0.0, 0.0, 0.4838], ["Ga", 0.1667, 0.3333, 0.4838], ["Ga", 0.3333, 0.6667, 0.4838], ["Ga", 0.3333, 0.1667, 0.4838], ["Ga", 0.5, 0.5, 0.4838], ["Ga", 0.6667, 0.8333, 0.4838], ["Ga", 0.5, 0.0, 0.4838], ["Ga", 0.6667, 0.3333, 0.4838], ["Ga", 0.8333, 0.6667, 0.4838], ["Ga", 0.8333, 0.1667, 0.4838], ["N", 0.1667, 0.6667, 0.4702], ["N", 0.3333, 1.0, 0.4702], ["N", 0.1667, 0.1667, 0.4702], ["N", 0.3333, 0.5, 0.4702], ["N", 0.5, 0.8333, 0.4702], ["N", 0.5, 0.3333, 0.4702], ["N", 0.6667, 0.6667, 0.4702], ["N", 0.8333, 1.0, 0.4702], ["N", 0.6667, 0.1667, 0.4702], ["N", 0.8333, 0.5, 0.4702], ["N", 0.0, 0.8333, 0.4702], ["N", 1.0, 0.3333, 0.4702], ["Ga", 0.1667, 0.6667, 0.4288], ["Ga", 0.3333, 1.0, 0.4288], ["Ga", 0.1667, 0.1667, 0.4288], ["Ga", 0.3333, 0.5, 0.4288], ["Ga", 0.5, 0.8333, 0.4288], ["Ga", 0.5, 0.3333, 0.4288], ["Ga", 0.6667, 0.6667, 0.4288], ["Ga", 0.8333, 1.0, 0.4288], ["Ga", 0.6667, 0.1667, 0.4288], ["Ga", 0.8333, 0.5, 0.4288], ["Ga", 0.0, 0.8333, 0.4288], ["Ga", 1.0, 0.3333, 0.4288], ["N", 0.0, 0.5, 0.4153], ["N", 0.1667, 0.8333, 0.4153], ["N", 0.0, 0.0, 0.4153], ["N", 0.1667, 0.3333, 0.4153], ["N", 0.3333, 0.6667, 0.4153], ["N", 0.3333, 0.1667, 0.4153], ["N", 0.5, 0.5, 0.4153], ["N", 0.6667, 0.8333, 0.4153], ["N", 0.5, 0.0, 0.4153], ["N", 0.6667, 0.3333, 0.4153], ["N", 0.8333, 0.6667, 0.4153], ["N", 0.8333, 0.1667, 0.4153], ["Ga", 0.0, 0.5, 0.3739], ["Ga", 0.1667, 0.8333, 0.3739], ["Ga", 0.0, 0.0, 0.3739], ["Ga", 0.1667, 0.3333, 0.3739], ["Ga", 0.3333, 0.6667, 0.3739], ["Ga", 0.3333, 0.1667, 0.3739], ["Ga", 0.5, 0.5, 0.3739], ["Ga", 0.6667, 0.8333, 0.3739], ["Ga", 0.5, 0.0, 0.3739], ["Ga", 0.6667, 0.3333, 0.3739], ["Ga", 0.8333, 0.6667, 0.3739], ["Ga", 0.8333, 0.1667, 0.3739], ["N", 0.1667, 0.6667, 0.3603], ["N", 0.3333, 1.0, 0.3603], ["N", 0.1667, 0.1667, 0.3603], ["N", 0.3333, 0.5, 0.3603], ["N", 0.5, 0.8333, 0.3603], ["N", 0.5, 0.3333, 0.3603], ["N", 0.6667, 0.6667, 0.3603], ["N", 0.8333, 1.0, 0.3603], ["N", 0.6667, 0.1667, 0.3603], ["N", 0.8333, 0.5, 0.3603], ["N", 0.0, 0.8333, 0.3603], ["N", 1.0, 0.3333, 0.3603], ["H", 0.3333, 1.0, 0.3387], ["H", 0.1667, 0.1667, 0.3387], ["H", 0.3333, 0.5, 0.3387], ["H", 0.5, 0.8333, 0.3387], ["H", 0.6667, 0.6667, 0.3387], ["H", 0.6667, 0.1667, 0.3387], ["H", 0.8333, 0.5, 0.3387], ["H", 0.0, 0.8333, 0.3387], ["H", 1.0, 0.3333, 0.3387], ["Ga", 0.9982, 0.4961, 0.9998], ["Ga", 0.1645, 0.8308, 0.0005], ["Ga", 0.9975, 0.9985, 0.0009], ["Ga", 0.1627, 0.3263, 0.9995], ["Ga", 0.3302, 0.6634, 0.999], ["Ga", 0.3298, 0.1639, 0.998], ["Ga", 0.4961, 0.4971, 0.9991], ["Ga", 0.6651, 0.8342, 0.9998], ["Ga", 0.4952, 0.9987, 0.9998], ["Ga", 0.6641, 0.3304, 0.9984], ["Ga", 0.8314, 0.6638, 0.0066], ["Ga", 0.8328, 0.1635, 0.9989], ["N", 0.1648, 0.6634, 0.0135], ["N", 0.3305, 0.9988, 0.0135], ["N", 0.1654, 0.1641, 0.0139], ["N", 0.3296, 0.4968, 0.0127], ["N", 0.496, 0.8305, 0.0132], ["N", 0.4982, 0.3329, 0.0133], ["N", 0.6641, 0.6657, 0.013], ["N", 0.8296, 0.9966, 0.0142], ["N", 0.6653, 0.1639, 0.0126], ["N", 0.8324, 0.4972, 0.0136], ["N", 0.9985, 0.8311, 0.014], ["N", 0.9973, 0.3292, 0.0135], ["Ga", 0.1669, 0.6661, 0.0546], ["Ga", 0.3337, 0.0009, 0.0546], ["Ga", 0.1677, 0.1672, 0.0547], ["Ga", 0.3324, 0.4994, 0.0543], ["Ga", 0.4989, 0.8331, 0.0545], ["Ga", 0.4994, 0.3329, 0.0542], ["Ga", 0.6644, 0.6666, 0.0553], ["Ga", 0.8327, 0.0001, 0.0549], ["Ga", 0.6667, 0.1662, 0.0541], ["Ga", 0.8331, 0.4976, 0.0554], ["Ga", 0.0016, 0.8348, 0.0557], ["Ga", 0.9997, 0.3321, 0.0546], ["N", 0.0, 0.5, 0.0685], ["N", 0.1667, 0.8333, 0.0685], ["N", 0.0, 0.0, 0.0685], ["N", 0.1667, 0.3333, 0.0685], ["N", 0.3333, 0.6667, 0.0685], ["N", 0.3333, 0.1667, 0.0685], ["N", 0.5, 0.5, 0.0685], ["N", 0.6667, 0.8333, 0.0685], ["N", 0.5, 0.0, 0.0685], ["N", 0.6667, 0.3333, 0.0685], ["N", 0.8333, 0.6667, 0.0685], ["N", 0.8333, 0.1667, 0.0685], ["Ga", 0.0, 0.5, 0.1099], ["Ga", 0.1667, 0.8333, 0.1099], ["Ga", 0.0, 0.0, 0.1099], ["Ga", 0.1667, 0.3333, 0.1099], ["Ga", 0.3333, 0.6667, 0.1099], ["Ga", 0.3333, 0.1667, 0.1099], ["Ga", 0.5, 0.5, 0.1099], ["Ga", 0.6667, 0.8333, 0.1099], ["Ga", 0.5, 0.0, 0.1099], ["Ga", 0.6667, 0.3333, 0.1099], ["Ga", 0.8333, 0.6667, 0.1099], ["Ga", 0.8333, 0.1667, 0.1099], ["N", 0.1667, 0.6667, 0.1235], ["N", 0.3333, 1.0, 0.1235], ["N", 0.1667, 0.1667, 0.1235], ["N", 0.3333, 0.5, 0.1235], ["N", 0.5, 0.8333, 0.1235], ["N", 0.5, 0.3333, 0.1235], ["N", 0.6667, 0.6667, 0.1235], ["N", 0.8333, 1.0, 0.1235], ["N", 0.6667, 0.1667, 0.1235], ["N", 0.8333, 0.5, 0.1235], ["N", 0.0, 0.8333, 0.1235], ["N", 1.0, 0.3333, 0.1235], ["Ga", 0.1667, 0.6667, 0.1649], ["Ga", 0.3333, 1.0, 0.1649], ["Ga", 0.1667, 0.1667, 0.1649], ["Ga", 0.3333, 0.5, 0.1649], ["Ga", 0.5, 0.8333, 0.1649], ["Ga", 0.5, 0.3333, 0.1649], ["Ga", 0.6667, 0.6667, 0.1649], ["Ga", 0.8333, 1.0, 0.1649], ["Ga", 0.6667, 0.1667, 0.1649], ["Ga", 0.8333, 0.5, 0.1649], ["Ga", 0.0, 0.8333, 0.1649], ["Ga", 1.0, 0.3333, 0.1649], ["N", 0.0, 0.5, 0.1784], ["N", 0.1667, 0.8333, 0.1784], ["N", 0.0, 0.0, 0.1784], ["N", 0.1667, 0.3333, 0.1784], ["N", 0.3333, 0.6667, 0.1784], ["N", 0.3333, 0.1667, 0.1784], ["N", 0.5, 0.5, 0.1784], ["N", 0.6667, 0.8333, 0.1784], ["N", 0.5, 0.0, 0.1784], ["N", 0.6667, 0.3333, 0.1784], ["N", 0.8333, 0.6667, 0.1784], ["N", 0.8333, 0.1667, 0.1784], ["Ga", 0.0, 0.5, 0.2198], ["Ga", 0.1667, 0.8333, 0.2198], ["Ga", 0.0, 0.0, 0.2198], ["Ga", 0.1667, 0.3333, 0.2198], ["Ga", 0.3333, 0.6667, 0.2198], ["Ga", 0.3333, 0.1667, 0.2198], ["Ga", 0.5, 0.5, 0.2198], ["Ga", 0.6667, 0.8333, 0.2198], ["Ga", 0.5, 0.0, 0.2198], ["Ga", 0.6667, 0.3333, 0.2198], ["Ga", 0.8333, 0.6667, 0.2198], ["Ga", 0.8333, 0.1667, 0.2198], ["N", 0.1667, 0.6667, 0.2334], ["N", 0.3333, 1.0, 0.2334], ["N", 0.1667, 0.1667, 0.2334], ["N", 0.3333, 0.5, 0.2334], ["N", 0.5, 0.8333, 0.2334], ["N", 0.5, 0.3333, 0.2334], ["N", 0.6667, 0.6667, 0.2334], ["N", 0.8333, 1.0, 0.2334], ["N", 0.6667, 0.1667, 0.2334], ["N", 0.8333, 0.5, 0.2334], ["N", 0.0, 0.8333, 0.2334], ["N", 1.0, 0.3333, 0.2334], ["H", 0.3333, 1.0, 0.2549], ["H", 0.1667, 0.1667, 0.2549], ["H", 0.3333, 0.5, 0.2549], ["H", 0.5, 0.8333, 0.2549], ["H", 0.6667, 0.6667, 0.2549], ["H", 0.6667, 0.1667, 0.2549], ["H", 0.8333, 0.5, 0.2549], ["H", 0.0, 0.8333, 0.2549], ["H", 1.0, 0.3333, 0.2549], ["Zr", 0.842, 0.5116, 0.649], ["N", 0.3584, 0.5018, 0.6839], ["O", 0.3833, 0.5583, 0.8975], ["O", 0.1605, 0.1425, 0.7928], ["Zr", 0.3386, 0.8407, 0.6604], ["O", 0.489, 0.8325, 0.9139], ["O", 0.1704, 0.1761, 0.6818], ["O", 0.0017, 0.4837, 0.9614], ["O", 0.0518, 0.3402, 0.7886], ["O", 0.726, 0.2575, 0.7912], ["Zr", 0.1331, 0.4712, 0.9378], ["Sc", 0.1697, 0.0004, 0.6585], ["N", 0.0216, 0.7065, 0.7566], ["N", 0.8277, 0.9995, 0.8528], ["Sc", 0.1349, 0.9487, 0.8795], ["O", 0.8303, 0.1365, 0.9602], ["Sc", 0.196, 0.3474, 0.7097], ["O", 0.8397, 0.1565, 0.6325], ["Sc", 0.5291, 0.1851, 0.6601], ["O", 0.4841, 0.9809, 0.96], ["O", 0.5079, 0.0095, 0.6346], ["O", 0.6702, 0.6971, 0.9063], ["O", 0.9198, 0.5235, 0.8156], ["Sc", 0.0903, 0.4883, 0.8177], ["O", 0.7346, 0.0639, 0.7405], ["Sc", 0.5019, 0.3361, 0.9436], ["O", 0.8793, 0.372, 0.7441], ["O", 0.0044, 0.8585, 0.6856], ["N", 0.6637, 0.1598, 0.687], ["O", 0.6619, 0.3425, 0.9608], ["Sc", 0.9881, 0.0224, 0.7143], ["O", 0.4866, 0.3169, 0.6846], ["Sc", 0.346, 0.3411, 0.6552], ["O", 0.8494, 0.6818, 0.6316], ["Zr", 0.5634, 0.5317, 0.8793], ["Sc", 0.3627, 0.6708, 0.7099], ["O", 0.1438, 0.3154, 0.96], ["O", 0.2512, 0.4966, 0.7413], ["N", 0.2157, 0.5703, 0.8543], ["Sc", 0.9948, 0.064, 0.8242], ["O", 0.4831, 0.5, 0.6312], ["N", 0.7282, 0.5534, 0.7359], ["O", 0.6855, 0.5103, 0.8467], ["Sc", 0.5119, 0.6686, 0.9355], ["O", 0.9455, 0.8628, 0.8067], ["O", 0.1732, 0.341, 0.6334], ["Zr", 0.3964, 0.6381, 0.7701], ["O", 0.2672, 0.9493, 0.7862], ["O", 0.3418, 0.014, 0.6818], ["N", 0.6752, 0.8342, 0.6348], ["Sc", 0.8531, 0.3214, 0.7036], ["O", 0.536, 0.6422, 0.7365], ["Sc", 0.1568, 0.5059, 0.6565], ["O", 0.3239, 0.6549, 0.9586], ["O", 0.1815, 0.0866, 0.848], ["Zr", 0.3094, 0.8408, 0.9371], ["O", 0.943, 0.7947, 0.8648], ["Zr", 0.8887, 0.1896, 0.8737], ["Zr", 0.8619, 0.2024, 0.7696], ["Sc", 0.8445, 0.5048, 0.7678], ["O", 0.3934, 0.4095, 0.8493], ["O", 0.0395, 0.2045, 0.7386], ["O", 0.8402, 0.0461, 0.7964], ["O", 0.9913, 0.9978, 0.9631], ["Zr", 0.2186, 0.4059, 0.8713], ["O", 0.3576, 0.3301, 0.7319], ["Sc", 0.552, 0.5564, 0.8173], ["O", 0.5884, 0.7286, 0.7912], ["O", 0.875, 0.5101, 0.6901], ["N", 0.0024, 0.5045, 0.6332], ["O", 0.0108, 0.0018, 0.6337], ["Sc", 0.6824, 0.0092, 0.6591], ["O", 0.3396, 0.1773, 0.9601], ["Sc", 0.3571, 0.1525, 0.7187], ["O", 0.3359, 0.676, 0.6336], ["Zr", 0.9973, 0.1266, 0.9353], ["O", 0.3379, 0.1702, 0.6343], ["O", 0.372, 0.4471, 0.7927], ["O", 0.1914, 0.86, 0.6338], ["Zr", 0.331, 0.7262, 0.8822], ["O", 0.2119, 0.6708, 0.6843], ["Sc", 0.6559, 0.9929, 0.9401], ["O", 0.7283, 0.5855, 0.7938], ["Sc", 0.2258, 0.7726, 0.7672], ["O", 0.8028, 0.0427, 0.9086], ["O", 0.1958, 0.6473, 0.9129], ["Sc", 0.2005, 0.3111, 0.7684], ["N", 0.3999, 0.7977, 0.7454], ["O", 0.6692, 0.3409, 0.6328], ["O", 0.4997, 0.5108, 0.9598], ["Sc", 0.5089, 0.6656, 0.6552], ["N", 0.8942, 0.858, 0.7422], ["Zr", 0.8304, 0.8777, 0.8859], ["O", 0.7793, 0.2677, 0.8579], ["O", 0.6443, 0.8301, 0.9607], ["Sc", 0.9982, 0.1715, 0.6558], ["Sc", 0.8728, 0.6776, 0.8285], ["O", 0.6091, 0.7085, 0.8466], ["O", 0.5154, 0.3734, 0.9021], ["Sc", 0.7137, 0.3452, 0.829], ["Zr", 0.0698, 0.9267, 0.7705], ["O", 0.0335, 0.3407, 0.6843], ["Zr", 0.4914, 0.0869, 0.7874], ["N", 0.5006, 0.842, 0.6839], ["N", 0.0221, 0.0066, 0.9031], ["N", 0.484, 0.1106, 0.744], ["Zr", 0.5485, 0.4964, 0.7102], ["O", 0.6699, 0.6541, 0.6805], ["O", 0.2827, 0.8888, 0.8939], ["N", 0.854, 0.0072, 0.6805], ["O", 0.1681, 0.8231, 0.9621], ["N", 0.061, 0.3208, 0.9036], ["Sc", 0.9276, 0.6988, 0.7172], ["Sc", 0.3179, 0.2329, 0.8235], ["Zr", 0.7189, 0.707, 0.7599], ["O", 0.2391, 0.6388, 0.7934], ["O", 0.5384, 0.9618, 0.8089], ["O", 0.1678, 0.0349, 0.7348], ["Zr", 0.5589, 0.0048, 0.7208], ["Sc", 0.6717, 0.9009, 0.8198], ["O", 0.4947, 0.2332, 0.8156], ["Zr", 0.829, 0.8313, 0.6595], ["O", 0.0578, 0.2709, 0.8445]]}, "definitions": "The barrier for holes is the channel's valence edge less the insulator's, and that for electrons is the insulator's conduction edge less the channel's. By our own rule, the glass's valence edge passes over one filled level for every 20 anions, which in oxides usually puts it 0.2 to 0.7 eV under the highest, and with nitrogen can put it further. Its conduction edge passes over up to as many empty levels that are spread over fewer than ten atoms.", "run_times": ["r²SCAN and HSE06 on the channel's crystal (4 atoms): 11 s on 16 vCPUs (Intel Xeon).", "melt, quench and vibrations of the glass with PET-MAD, 6 runs (107 atoms): 2,643 to 2,856 s each on 4 vCPUs (AMD EPYC).", "r²SCAN relaxation of the glass in the DFT code, 6 runs (107 atoms): 158 to 293 s each on 16 vCPUs (Intel Xeon).", "levels of the glass in the DFT code, once with HSE06 and twice with dielectric-dependent PBE0, 6 runs (107 atoms): 425 to 522 s each on 16 vCPUs (Intel Xeon).", "melt and quench of the insulator on the channel with PET-MAD, 10 runs (291 atoms): 739 to 2,515 s each on 16 vCPUs (AMD EPYC, Intel Xeon).", "r²SCAN relaxation of the stack in the DFT code, 10 runs (381 atoms): 373 to 883 s each on 16 vCPUs (Intel Xeon)."]}